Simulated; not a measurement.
{"reaction": "GaBr3 + H2S → GaBr2(SH) + HBr", "what": "Exchange of Br in gallium tribromide with H2S, in the gas", "ligands": {"SH": "sulfanyl"}, "about": "Each species is calculated as one uncharged molecule in vacuum, in its lowest form found, whatever its form in a real solid, liquid or vapour. Molecules are chosen to fill series, and some have never been made.", "series": ["Exchange of Br in MBr3 with H2S, in the gas", "Exchange of X in GaX3 with H2S, in the gas", "Exchange of Br in GaBr3 with a co-reactant, in the gas"], "method": {"program": "The DFT code, in Gaussian basis sets, with all electrons and scalar relativity (X2C).", "structures": "Shapes, conformers and spins were searched with the learned potential OrbMol-v2. The lowest few of each spin were then relaxed in PBE0-D3(BJ), which also gave the harmonic vibrations. That used x2c-TZVPPall on C and H, and the energies' basis on other atoms.", "energies": "Single points on those structures, each with a search for lower electronic states, in x2c-TZVPPall (quadruple zeta from K on) with added diffuse functions, and with no counterpoise correction. Open shells are unrestricted, and so is a singlet where that lowers it. Each species has the spin that is lowest in ωB97M-V, which is the main method. ωB97M(2) is a double hybrid.", "CCSD(T)": "On restricted Hartree–Fock orbitals, in x2c-TZVPPall, plus MP2's change on going to x2c-QZVPPall with added diffuse functions. Hf to Hg instead have cc-pwCVTZ-PP and cc-pwCVQZ-PP, with core potentials. The valence is correlated, with any shells just under it, and the rest is frozen. It isn't extrapolated to a complete basis.", "thermal_terms": "An ideal gas at 1 bar, of rigid rotors with PBE0-D3(BJ)'s unscaled harmonic vibrations. The entropy of modes under about 100 cm⁻¹ is damped by Grimme's formula. Only one conformer counts, so entropies and free energies of floppy molecules are rough. All the methods share these terms, and the spin–orbit shift.", "charges_and_bond_orders": "Intrinsic charges and spin populations come from the DFT code's own form of intrinsic atomic orbitals, and bond orders are Wiberg–Mayer indices in similar orbitals.", "spin_orbit_coupling": "Only degenerate radicals' first-order lowering is counted, from their PBE0 orbitals, or for a free atom from the DFT code's built-in PBE atom."}, "check_against_measurements": "This reaction counts as unchecked, as the check had too few cases like it. On 30 measured exchange enthalpies (nearly all the mean, per ligand, of replacing all of a centre's halides, methyls or hydrides with HF or water), ωB97M-V is off by a mean of 5 kJ/mol (11%), and passes the marks that were set beforehand.", "check_of_the_search": "Of 139 random reactions that were searched again, with 2.5 times the effort and other random starts, 0 of 263 species and 2 of 32 saddles came out over 4 kJ/mol lower. The largest fall in a barrier was 41 kJ/mol (13%). The reaction enthalpies moved by a mean of 0.1 kJ/mol (0.04%). That leaves out 1 whose repeat hadn't ended.", "products_less_reactants": {"enthalpy_at_298_K_kJ_per_mol": {"ωB97M-V": 28.2, "PBE0-D3(BJ)": 26.9, "r²SCAN-D4": 26.9, "ωB97M(2)": 29.2, "CCSD(T)": 27.6}, "agreement": "The 5 values agree on its sign. They span 2 kJ/mol, or 8% of ωB97M-V's.", "its_parts_kJ_per_mol": {"ωB97M-V electronic energy": 29.5, "spin–orbit shift": 0.0, "PBE0-D3(BJ) zero-point energy": -1.1, "heating to 298 K": -0.2}, "PBE0-D3(BJ)_entropy_at_298_K_J_per_mol_K": 7, "ωB97M-V_Gibbs_energy_at_1_bar_kJ_per_mol": {"298 K": 26, "500 K": 24, "700 K": 22}, "D3(BJ)_dispersion's_part_of_PBE0's_value_kJ_per_mol": -0.9}, "barrier": {"path": "One step, in the reactant's spin, in which one molecule of the co-reactant binds to the centre, and passes a hydrogen to the leaving ligand's donor atom. No other mechanism was searched, and one may be faster. Any complex of the two reactants isn't calculated here. Where a Lewis acid meets a base such as NH3 or H2O, the barrier from their complex can be higher by 100 kJ/mol or more.", "search": "It's the lowest found in 16 tries with the learned potential OrbMol-v2, refined in PBE0-D3(BJ). It was followed downhill to both sides in PBE0-D3(BJ) too.", "check_against_measurements": "This kind of step is unchecked, as the check had no such case. A check on 9 measured activation energies (of β-hydride elimination from alkyls of B, Al and Ga, and of the decay of SiH4, Si2H6 and GeH4) missed its marks, as only 5 gave a saddle in PBE0. With ωB97M-V added for such saddles, 9 of the same cases give one, and ωB97M-V is off by a mean of 10 kJ/mol (6.3%), and most on Si2H6, whose saddle lies under its products. Its changes between like molecules are 83% off, and too few are clear for a verdict.", "notes": ["In enthalpy the saddle lies below the separate products, so parting those takes more than this barrier."], "from_the_separate_reactants_to_the_saddle_without_tunnelling": {"enthalpy_at_298_K_kJ_per_mol": {"ωB97M-V": 26.6, "PBE0-D3(BJ)": 8.2, "r²SCAN-D4": 6.4, "ωB97M(2)": 28.2, "CCSD(T)": 26.0}, "agreement": "The 5 values agree on its sign. They span 22 kJ/mol, or 82% of ωB97M-V's.", "its_parts_kJ_per_mol": {"ωB97M-V electronic energy": 31.1, "spin–orbit shift": 0.0, "PBE0-D3(BJ) zero-point energy": -0.6, "heating to 298 K": -3.9}, "PBE0-D3(BJ)_entropy_at_298_K_J_per_mol_K": -144, "ωB97M-V_Gibbs_energy_at_1_bar_kJ_per_mol": {"298 K": 70, "500 K": 100, "700 K": 130}, "D3(BJ)_dispersion's_part_of_PBE0's_value_kJ_per_mol": -12.7}, "saddle_in_PBE0-D3(BJ)": {"imaginary_wavenumber_cm⁻¹": 196, "breaking": [{"bond": "S–H", "length_Å": 1.904, "order": 0.27}, {"bond": "Ga–Br", "length_Å": 2.674, "order": 0.4}], "forming": [{"bond": "Br–H", "length_Å": 1.558, "order": 0.66}, {"bond": "Ga–S", "length_Å": 2.278, "order": 0.79}], "moving_hydrogen's_intrinsic_charge_e": 0.17, "centre's_intrinsic_charge_e": 0.54, "atoms_Å": "Ga 0.000 0.000 0.000; Br 0.770 -0.940 -1.916; Br -0.951 2.400 -0.698; Br -1.655 -0.967 1.206; S 1.497 1.225 1.203; H 0.266 2.340 0.273; H 2.368 1.274 0.180"}}, "rates": {"method": "Transition-state theory for this one path, with no tunnelling or recrossing, for a free precursor molecule in 100 Pa of the co-reactant. It's capped where the step or its reverse would outrun the collisions of hard spheres 5 Å across. Where the two bind by over about 90 kJ/mol, most of the precursor can be held as their complex, and reacts more slowly than this. It's the forward rate alone, in the high-pressure limit, so a small molecule at a reactor's pressure can be far slower, and a surface far faster. The rates aren't checked against measurements, and an error of 10 kJ/mol changes one 8-fold at 300 °C. The methods share their entropies, whose error can be tenfold too, and isn't in the spread.", "200 °C": {"log10_of_the_rate_per_s": {"ωB97M-V": -0.6, "PBE0-D3(BJ)": 1.5, "r²SCAN-D4": 1.7, "ωB97M(2)": -0.8, "CCSD(T)": -0.5}, "spread_across_methods_in_powers_of_ten": 2.4, "in_ωB97M-V": {"set_by": "the saddle", "ΔH_kJ_per_mol": 28, "log10_of_the_prefactor_of_exp(−ΔH/RT)_per_s": 2.5}}, "300 °C": {"log10_of_the_rate_per_s": {"ωB97M-V": 0.0, "PBE0-D3(BJ)": 1.7, "r²SCAN-D4": 1.8, "ωB97M(2)": -0.2, "CCSD(T)": 0.0}, "spread_across_methods_in_powers_of_ten": 2.0, "in_ωB97M-V": {"set_by": "the saddle", "ΔH_kJ_per_mol": 28, "log10_of_the_prefactor_of_exp(−ΔH/RT)_per_s": 2.6}}, "400 °C": {"log10_of_the_rate_per_s": {"ωB97M-V": 0.4, "PBE0-D3(BJ)": 1.8, "r²SCAN-D4": 2.0, "ωB97M(2)": 0.3, "CCSD(T)": 0.4}, "spread_across_methods_in_powers_of_ten": 1.7, "in_ωB97M-V": {"set_by": "the saddle", "ΔH_kJ_per_mol": 29, "log10_of_the_prefactor_of_exp(−ΔH/RT)_per_s": 2.7}}}, "species": [{"species": "GaBr3", "name": "gallium tribromide", "formula": "Br3Ga", "spin": "singlet", "starts_relaxed": {"by the learned potential": 16, "by DFT, until clearly higher": 3}, "in_PBE0-D3(BJ)": {"bonds_to_the_centre": [{"ligand": "Br", "count": 3, "distances_Å": {"Ga–Br": 2.251}, "bond_order": 1.05, "relaxed_force_constant_N_per_m": 221, "ligand's_intrinsic_charge_e": -0.2}], "angles_degrees": {"Br–Ga–Br": [120]}, "centre's_charge_e": {"intrinsic": 0.61, "Bader": 1.4}, "dipole_moment_D": 0.0, "highest_filled_level_eV": -8.67, "orbital_gap_eV": 6.29, "zero_point_energy_kJ_per_mol": 7.2, "entropy_at_298_K_J_per_mol_K": 355, "strongest_harmonic_infrared_bands_[cm⁻¹,km/mol]": [[111, 4], [349, 129]], "atoms_Å": "Ga 0.000 0.000 0.000; Br 0.598 -1.378 -1.676; Br -0.030 2.226 -0.329; Br -0.569 -0.849 2.005"}}, {"species": "H2S", "name": "hydrogen sulfide", "formula": "H2S", "smiles": "S", "spin": "singlet"}, {"species": "GaBr2(SH)", "name": "dibromo(sulfanyl)gallium", "formula": "HBr2GaS", "spin": "singlet", "starts_relaxed": {"by the learned potential": 24, "by DFT, until clearly higher": 3}, "in_PBE0-D3(BJ)": {"bonds_to_the_centre": [{"ligand": "Br", "count": 2, "distances_Å": {"Ga–Br": 2.257}, "bond_order": 1.04, "relaxed_force_constant_N_per_m": 217, "ligand's_intrinsic_charge_e": -0.22}, {"ligand": "SH", "count": 1, "distances_Å": {"Ga–S": 2.17}, "bond_order": 1.1, "relaxed_force_constant_N_per_m": 233, "ligand's_intrinsic_charge_e": -0.14}], "angles_degrees": {"Br–Ga–Br": [119], "Br–Ga–S": [120, 121]}, "centre's_charge_e": {"intrinsic": 0.59, "Bader": 1.36}, "dipole_moment_D": 1.14, "highest_filled_level_eV": -8.25, "orbital_gap_eV": 6.29, "zero_point_energy_kJ_per_mol": 30.1, "entropy_at_298_K_J_per_mol_K": 369, "strongest_harmonic_infrared_bands_[cm⁻¹,km/mol]": [[256, 7], [274, 11], [340, 64], [431, 52], [2702, 5]], "atoms_Å": "Ga 0.000 0.000 0.000; Br 0.447 -2.209 -0.131; Br -0.551 1.118 -1.887; S 0.106 1.004 1.921; H -0.239 2.188 1.386"}}, {"species": "HBr", "name": "hydrogen bromide", "formula": "HBr", "smiles": "Br", "spin": "singlet"}], "run_times": ["search over shapes, conformers and spins, with the learned potential OrbMol-v2, 4 runs (2 to 5 atoms): 10 to 18 s each on 4 vCPUs (AMD EPYC, Intel Xeon).", "PBE0-D3(BJ) relaxations and vibrations, in the DFT code, 4 runs (2 to 5 atoms): 6 to 373 s each on 4 vCPUs (AMD EPYC).", "single points in four functionals, with PBE0's charges and bond orders, in the DFT code, 5 runs (2 to 7 atoms): 10 to 130 s each on 4 vCPUs (AMD EPYC).", "CCSD(T) in a triple-zeta basis, and MP2 in a quadruple-zeta one, in the DFT code, 2 runs (4 to 7 atoms): 26 to 88 s each on 16 vCPUs (AMD EPYC).", "CCSD(T) in a triple-zeta basis, and MP2 in a quadruple-zeta one, in the DFT code, 2 runs (2 to 3 atoms): 3 to 7 s each on 4 vCPUs (AMD EPYC).", "CCSD(T) in a triple-zeta basis, and MP2 in a quadruple-zeta one, in the DFT code (5 atoms): 36 s on 8 vCPUs (AMD EPYC).", "search for the saddle point, with the learned potential OrbMol-v2 (7 atoms): 57 s on 4 vCPUs (AMD EPYC).", "PBE0-D3(BJ) saddle search and vibrations, in the DFT code (7 atoms): 766 s on 4 vCPUs (AMD EPYC)."]}